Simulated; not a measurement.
{"formula": "KLiSnS2", "space_group": "C2/m", "property": "spin–orbit splittings at the band edges", "method": {"name": "r²SCAN with spin–orbit coupling", "program": "dft", "known_error": "In our tests on 11 semiconductors with no atom heavier than tellurium, r²SCAN's split-off energies were typically 5% under the measured ones (in Carrier and Wei, arXiv:cond-mat/0403409), while its gaps are usually too narrow, and its spin splittings have had only one test against measurement (Sakano et al., arXiv:1205.3005)."}, "notes": ["The bands, and so the gap, were made self-consistent with spin–orbit coupling, with no atom moved.", "The crystal has an inversion, which with time reversal keeps every level twofold, so no band's spins are split.", "Coordinates of k are in the reciprocal axes of the conventional cell.", "The remaining notes are on the crystal's structure and ground state.", "The gap in r²SCAN+rVV10 is typically 20 to 30% too narrow, by our tests."], "structure": {"cell": {"a": 15.078, "b": 3.968, "c": 8.755, "beta": 100.57}, "sites": [["K", "4i", 0.1608, 0, 0.2829], ["Li", "4i", 0.2005, 0, 0.9177], ["Sn", "4i", 0.4403, 0, 0.2821], ["S", "4i", 0.1564, 0, 0.6391], ["S", "4i", 0.3627, 0, 1.0029]], "relaxed_in": "r²SCAN+rVV10", "starting_structure": "a calculated one from the Alexandria database"}, "values": {"r²SCAN_gap_without_the_coupling_eV": 2.06, "r²SCAN_gap_with_the_coupling_eV": 2.05, "valence_top_at": "zone-boundary point k = (1, 0, 0)", "conduction_bottom_at": "zone-boundary point k = (1, 0, 0)", "valence_spin_splitting_meV": 0, "valence_spin_splitting_coefficient_α_eV_Å": 0, "conduction_spin_splitting_meV": 0, "conduction_spin_splitting_coefficient_α_eV_Å": 0}, "ground_state": {"method": "r²SCAN+rVV10", "program": "dft", "energy_above_hull_meV_per_atom": 34, "magnetic_order": "none"}, "notes_on_the_results": {"notes": ["Without the coupling, neither edge is a threefold level that lies clear of the other bands, so no split-off energy is given."]}, "run_times": {"this_property": ["r²SCAN single point, 2 runs (10 atoms): 6 s (36 k-points) and 15 s (160 k-points) on 4 vCPUs (AMD EPYC).", "r²SCAN single point with band energies (10 atoms, 36 k-points, bands at 88 k-points): 9 s on 16 vCPUs (Intel Xeon).", "r²SCAN single point with band energies (10 atoms, 36 k-points, bands at 5 k-points): 7 s on 4 vCPUs (AMD EPYC).", "r²SCAN+SOC single point with band energies (10 atoms, 36 k-points, with a search for the band edges over many further k-points): 8 s on 16 vCPUs (Intel Xeon).", "Together these used 6.4 vCPU-minutes."]}}